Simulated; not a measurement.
{"formula": "Bi2Ga4O9", "space_group": "Pbam", "property": "relaxed structure and ground state", "method": {"name": "r²SCAN+rVV10", "program": "dft", "spin_orbit_shift_from": {"band gap": "r²SCAN+rVV10+SOC", "formation energy": "r²SCAN+rVV10+SOC"}, "in_general": "The crystal is relaxed with density functional theory in a plane-wave PAW code, using r²SCAN+rVV10, with spin. That is r²SCAN, a meta-GGA functional, with the nonlocal rVV10 term for dispersion forces. DFT starts from a learned potential's guess (PET-MAD or PET-OMat) where that lies near the starting structure, and from the starting structure too where the guess goes far. A few collinear magnetic orders are tried wherever a moment survives, and the relaxation keeps the starting symmetry unless such an order lowers it. All this is at 0 K, for perfectly ordered crystals, without zero-point energy, spin–orbit coupling or a Hubbard U.", "caveats": ["The edges weren't searched for, so the gap with spin–orbit coupling may be narrower."]}, "values": {"volume_Å3_per_atom": 12.85, "density_g_per_cm3": 7.24, "formation_energy_eV_per_atom": -1.897, "cohesive_energy_eV_per_atom": 4.75, "band_gap_eV": 3.34, "least_direct_gap_eV": 3.35, "formation_energy_with_spin_orbit_eV_per_atom": -1.84, "band_gap_with_spin_orbit_eV": 3.19, "magnetic_order": "none"}, "structure": {"cell": {"a": 7.914, "b": 8.276, "c": 5.886}, "sites": [["Bi", "4g", 0.1712, 0.3316, 0], ["Ga", "4e", 0, 0, 0.2576], ["Ga", "4h", 0.1492, 0.6646, 0.5], ["O", "2d", 0, 0.5, 0.5], ["O", "4g", 0.1482, 0.0695, 0], ["O", "4h", 0.1311, 0.0946, 0.5], ["O", "8i", 0.1311, 0.7937, 0.2421]], "relaxed_in": "r²SCAN+rVV10", "starting_structure": "a measured one from the Crystallography Open Database", "before_relaxation": {"space_group": "Pbam", "cell": {"a": 7.93, "b": 8.305, "c": 5.898}, "sites": [["Bi", "4g", 0.1744, 0.3284, 0], ["Ga", "4e", 0, 0, 0.2588], ["Ga", "4h", 0.1482, 0.6622, 0.5], ["O", "2d", 0, 0.5, 0.5], ["O", "4g", 0.1471, 0.0722, 0], ["O", "4h", 0.1341, 0.0935, 0.5], ["O", "8i", 0.1305, 0.7922, 0.2432]]}}, "measured": ["Measured at 300 K: a = 7.930 Å, b = 8.305 Å and c = 5.898 Å (Liu et al., Inorganic Chemistry, 2015; COD 4342602). The relaxed volume is 0.8% smaller. In the measured cell, the relaxed fractional coordinates put every atom within 0.04 Å of its measured place."], "notes_on_the_results": {"notes": ["Relaxed Bi₂Ga₄O₉: space group Pbam, 30 atoms in the primitive cell, 12.85 Å³ per atom, 7.24 g/cm³", "Neighbours: Bi has 6 O (4 at 2.14 to 2.43 and 2 at 2.97 Å) [4 more O at 3.53 to 3.55 Å]. Ga1 has 6 O (2 at 1.93 and 4 at 2.00 Å) [GaO₆ octahedron, angles 82 to 97°]. Ga2 has 4 O (1 at 1.80, 1 at 1.83 and 2 at 1.86 Å) [GaO₄ tetrahedron, angles 105 to 113°]. O1 has 2 Ga at 1.80 Å (180° apart). O2 has 2 Ga at 2.00 Å and 2 Bi at 2.18 and 2.43 Å. O3 has 3 Ga (1 at 1.83 and 2 at 1.93 Å). O4 has 2 Ga at 1.86 and 2.00 Å and 2 Bi at 2.14 and 2.97 Å. The shortest Ga–Ga distance is 2.85 Å, Bi–Ga 3.32 Å and Bi–Bi 3.89 Å.", "Formation energy: −1.897 eV per atom, from rhombohedral Bi (space group R-3m), α-Ga (space group Cmce) and O₂ molecules.", "Magnetism: no moments survive from a start with parallel spins.", "Band gap (r²SCAN+rVV10): 3.34 eV, indirect, from a point near k = (0, 0.22, 0) to the zone-boundary point k = (0, 0, 0.5). The least direct gap is 3.35 eV, at the zone-boundary point k = (0, 0, 0.5). Here k is in the reciprocal axes of the conventional cell.", "Band gap in r²SCAN+rVV10, with spin–orbit coupling: 3.19 eV, against 3.34 eV without it. The edges weren't searched for, so the gap with it may be narrower. With it the least direct gap is 3.21 eV.", "In r²SCAN+rVV10 the coupling raises the formation energy by 0.057 eV per atom, to −1.840."]}, "run_times": {"this_calculation": ["r²SCAN+rVV10 single point, 2 runs (30 atoms): 10 s (24 k-points, spin-polarised) and 10 s (120 k-points) on 16 vCPUs.", "r²SCAN+rVV10 single point (30 atoms, 16 k-points): 11 s on 4 vCPUs (AMD EPYC).", "r²SCAN+rVV10 relaxation (30 atoms, 24 k-points, 6 steps): 17 s on 16 vCPUs (Intel Xeon).", "r²SCAN+rVV10 single point with band energies, 2 runs (30 atoms, 24 k-points): 8 s (bands at 18 k-points) and 24 s (bands at 56 k-points) on 16 vCPUs.", "r²SCAN+rVV10+SOC single point with band energies (30 atoms, 16 k-points, bands at 15 k-points): 30 s on 16 vCPUs (AMD EPYC).", "Together these used 27 vCPU-minutes."]}}